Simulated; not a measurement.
{"formula": "MnF2", "space_group": "Fm-3m", "property": "band gap and magnetic moments under pressure", "method": {"name": "r²SCAN+U (U = 1.7 eV on Mn), from cells of slightly less and more volume with the shape and atoms relaxed, at 0 K", "program": "dft", "known_error": "In our tests of r²SCAN on nine mostly stiff crystals without moments, the gap's dE/d ln V was on average 1.0 eV from the measured one and its dE/dP 7 meV per GPa, though a soft crystal's error per GPa can be many times that, and those tests say nothing of a magnet's slopes."}, "notes": ["The remaining notes are on the crystal's structure and ground state.", "In our tests on five chlorides and bromides, the gap in r²SCAN with a U was up to 1.5 eV too narrow. We have tested no fluoride, whose gap may be several eV too narrow.", "r²SCAN+U can choose the wrong magnetic order, or give one to a crystal that really has none."], "caution": "Some of these results are doubtful; see the notes after them.", "values": {"gap_slope_with_pressure_meV_per_GPa": 6.2, "gap_slope_with_log_volume_eV": -0.71, "least_direct_gap_slope_with_log_volume_eV": -0.71, "log_moment_slope_with_log_volume": 0.06, "hydrostatic_bulk_modulus_GPa": 116}, "measured": ["Measured on MnF2 (rutile, P42/mnm): bulk modulus 89.44 GPa (293 K, adiabatic, Hill average of single-crystal constants, pulse ultrasonic).", "Measured on MnF2 (rutile, P42/mnm): bulk modulus 87.99 GPa (298 K, adiabatic, Hill average from single-crystal elastic constants, resonance).", "Measured on MnF2 (P42/mnm): bulk modulus 88.3 GPa (single crystal, Voigt-Reuss-Hill average of measured single-crystal constants)."], "structure": {"cell": {"a": 5.173}, "sites": [["Mn", "4a", 0, 0, 0], ["F", "8c", 0.25, 0.25, 0.25]], "relaxed_in": "r²SCAN+U (U = 1.7 eV on Mn)", "starting_structure": "a calculated one from the Alexandria database"}, "ground_state": {"method": "r²SCAN+U", "program": "dft", "energy_above_hull_meV_per_atom": 27, "band_gap_eV": 4.11, "magnetic_order": "antiferromagnetic"}, "notes_on_the_results": {"notes": ["With 2% less and more volume (steps of 0.02 in ln V), and the shape and atoms relaxed, in the same magnetic order, the pressure changes by +2.42 and −2.22 GPa, which is a bulk modulus of 116 GPa.", "The r²SCAN+U gap changes by +15 meV when squeezed and by −14 meV when stretched, so dE/d ln V is −0.71 eV and dE/dP is 6.2 meV per GPa.", "The gap stays direct, so the least direct gap has nearly the same slope.", "The integral of the spin density's size, which is 1.63 μB per atom, changes by −0.12% when squeezed and by +0.11% when stretched, so d ln m/d ln V is 0.06.", "A slope of under 1 eV in the volume is within the method's error, so even its sign is unsure.", "The remaining notes are on the crystal's structure and ground state.", "The crystal lies 27 meV per atom above another structure of this formula, a measured one (COD 9007535) in space group P4_2/mnm."]}, "run_times": {"this_property": ["r²SCAN+U relaxation in a fixed cell, 5 runs (12 atoms, 245 k-points, spin-polarised, 1 step): 4 to 11 s each on 16 vCPUs (Intel Xeon), summing to 35 s.", "r²SCAN+U single point with band energies, 2 runs (12 atoms, 245 k-points, bands at 21 k-points, spin-polarised): 14 s each on 4 vCPUs (Intel Xeon).", "r²SCAN+U single point with band energies (12 atoms, 245 k-points, bands at 40 k-points, spin-polarised): 7 s on 16 vCPUs (Intel Xeon).", "Together these used 13 vCPU-minutes."]}}